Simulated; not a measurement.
{"material": "amorphous SiO₂/largely crystalline HfO₂ with an oxide layer of 50% In and 50% Sn", "family": "dipole layers between amorphous silica and largely crystalline hafnia", "design": {"dopant": "Sn", "codopant": "In", "share": 50}, "added_cations_1e14_per_cm2": {"In": 3.63, "Sn": 3.63}, "method": "Learned potentials made this structure. NEP89 quenched the two films, and PET-MAD relaxed them, and then, with every mass set to 25 u, melted the middle of the stack at 5000 K, held it at 3200 K for 4.5 ps, cooled it to 1400 K in 9 ps and then to 100 K, and relaxed it. r²SCAN at 500 eV (PAW, Γ point, dipole correction) then relaxed it for up to 12 steps, towards 0.12 eV/Å. Atoms tagged 0 stayed where the potentials put them, and those tagged 2 moved as one body. The undoped stacks' and crystalline oxides' values were calculated beforehand in the DFT code, with the same PAW files. A threshold shift is the vacuum step of a blank, which is the same stack with a layer of HfO₂, less this stack's.", "check_against_measurements": "This method missed its check: for six elements, differences between mean shifts were 0.32 V off, where 0.25 was allowed and predicting no change gives 0.44. That supports a large change's direction, and not its size. The other quantities are unchecked. No measured shift was compared for In. No measured shift was compared for Sn.", "limits": "There is no silicon channel, gate metal or fixed charge, and the layer was put at the interface by hand. The potentials have no explicit long-range electrostatics. PET-MAD's energies favour large dipoles more than r²SCAN's do, so it probably exaggerates differences between layers. The slab's free faces can set its gap. The melt's height is fixed by an assumed volume for each oxide, which the added thickness mostly repeats.", "note": "This is one small glass. Its step scatters from glass to glass by 0.6 to 1.2 V, depending on the layer, so only the mean of many is a prediction. A state's shares are as the DFT code divides it among the atoms, and another division would give other shares.", "zero_of_the_shifts": "The blank only adds HfO₂ to HfO₂, which should shift nothing, yet its vacuum step lies 0.26 ± 0.05 V from that of the stack with no layer, for an unknown cause. So the zero of these shifts is unsure by about that much, and those from the blank were mostly more negative than the measured ones. This layer's mean shift is negative from the blank and positive from the stack with no layer, so the calculation doesn't show which way it moves a threshold.", "threshold_shift_of_all_cells_V": {"mean": -0.106, "standard_error": 0.069, "cells": 125, "mean_from_the_stack_with_no_layer": 0.149}, "r2SCAN": {"vacuum_step_hafnia_less_silica_eV": -1.158, "slab_gap_eV": 3.008, "highest_filled_state_shares": {"Si": 0.0, "O": 0.95, "Hf": 0.05, "In": 0.0, "Sn": 0.0}, "lowest_empty_state_shares": {"Si": 0.05, "O": 0.58, "Hf": 0.03, "In": 0.18, "Sn": 0.15}, "threshold_shift_V": -0.09, "largest_force_left_eV_per_angstrom": 0.09, "dopants": {"In": {"effective_coordination_number": 5.33, "oxygen_bond_angstrom": 2.159, "share_of_its_oxygens_on_Si": 0.44, "share_of_its_oxygens_on_Hf": 0.5}, "Sn": {"effective_coordination_number": 5.04, "oxygen_bond_angstrom": 2.028, "share_of_its_oxygens_on_Si": 0.58, "share_of_its_oxygens_on_Hf": 0.37}}, "Si_O_Si_bridges": 39, "oxygens_on_one_Si": 18, "O_O_bonds": 0}, "structure_from_the_learned_potentials": {"cell_angstrom": [10.5, 10.5, 29.0], "elements": "Si O O O O O O Si O Si O O Si O Si Si O O O O O O O Si O Si Si Si O Si O O Si O Si O O O Si Si O O O O O O Si Si O O O O O O Si Si O O O O O Si Si O O O O Si O Si O Si Hf O O Hf O O Hf Hf Hf O O Hf O O Hf O O O O O O Hf Hf O O Hf O O O O O O O O Hf O O Hf O O Hf Hf O O Hf O O O O O O Hf O Hf O O O Hf O O O Hf Hf Hf Hf O O O O O Hf Hf In Sn O O In O O Sn O In O O O O O O O O In O Sn Sn", "tags": "1110101010101110100110010101011000111110100101100001110011010011010000012111122211122211212122121112111211122212212212112221211112122121212122221111111111111111111111", "positions_angstrom": [[3.806, 7.881, 15.242], [3.501, 10.441, 11.636], [9.337, 4.872, 13.055], [4.388, 4.452, 6.079], [7.621, 10.071, 14.886], [7.135, 4.186, 6.011], [10.416, 6.22, 10.862], [8.097, 5.47, 6.387], [3.763, 2.504, 12.233], [2.338, 1.19, 5.823], [8.33, 4.651, 10.423], [5.652, 2.505, 7.456], [5.683, 7.669, 9.682], [6.632, 6.378, 10.066], [9.567, 4.97, 11.446], [0.326, 8.301, 8.448], [8.564, 10.434, 10.641], [5.387, 7.601, 8.056], [7.51, 8.94, 6.99], [1.345, 1.523, 11.55], [0.374, 3.866, 11.461], [2.685, 3.723, 7.791], [7.8, 0.941, 7.58], [0.245, 2.396, 10.72], [9.202, 10.196, 5.434], [0.265, 0.711, 15.125], [0.176, 9.542, 5.766], [0.524, 7.689, 11.151], [9.549, 5.746, 5.686], [2.997, 1.404, 11.316], [6.857, 8.765, 10.11], [5.148, 8.707, 5.794], [6.307, 1.23, 8.228], [0.181, 9.492, 7.38], [5.158, 9.951, 16.641], [5.294, 2.987, 14.427], [9.267, 8.272, 9.045], [1.701, 7.741, 12.202], [7.36, 5.24, 9.182], [5.132, 10.328, 6.051], [10.42, 10.328, 13.845], [1.743, 5.409, 5.851], [5.978, 4.854, 8.292], [9.541, 8.428, 11.559], [0.517, 6.892, 7.658], [3.241, 1.856, 9.737], [4.24, 3.612, 13.327], [0.481, 6.482, 6.084], [0.49, 7.967, 5.298], [2.345, 2.781, 5.365], [3.814, 0.568, 5.505], [4.278, 7.872, 10.403], [1.182, 8.383, 9.796], [7.9, 7.108, 13.447], [2.765, 4.144, 6.22], [6.256, 7.944, 6.726], [1.739, 0.632, 15.79], [5.152, 8.468, 15.937], [8.501, 5.274, 7.962], [6.632, 1.532, 9.81], [6.557, 0.323, 5.388], [7.849, 10.387, 6.319], [7.781, 1.292, 10.991], [8.669, 2.221, 18.874], [1.267, 0.123, 5.193], [0.775, 2.542, 9.21], [5.297, 0.058, 7.676], [2.272, 2.344, 8.536], [1.971, 1.234, 7.406], [5.749, 4.013, 6.902], [7.004, 6.656, 6.107], [8.461, 8.892, 10.285], [9.97, 2.231, 23.372], [6.979, 0.447, 20.169], [1.689, 5.056, 17.716], [6.921, 9.024, 19.363], [6.402, 5.363, 17.98], [3.573, 3.98, 23.798], [2.13, 7.479, 22.276], [4.721, 5.728, 23.364], [8.465, 9.29, 16.728], [4.014, 4.246, 16.685], [6.551, 9.97, 17.525], [9.969, 5.73, 23.38], [5.97, 5.729, 21.779], [6.012, 0.478, 23.746], [6.667, 2.424, 19.555], [3.295, 1.804, 18.506], [8.821, 7.482, 23.807], [0.9, 0.546, 19.788], [8.824, 0.487, 23.806], [8.97, 9.573, 18.849], [8.822, 3.979, 23.802], [4.719, 9.226, 23.37], [8.406, 5.83, 18.641], [0.72, 9.224, 21.795], [7.567, 2.636, 15.594], [6.053, 3.981, 16.342], [5.119, 0.619, 15.553], [0.764, 3.982, 23.744], [7.328, 7.168, 20.178], [1.924, 7.6, 20.12], [3.594, 5.977, 19.053], [3.248, 9.227, 21.982], [10.056, 7.06, 19.187], [10.435, 2.336, 14.869], [3.239, 7.967, 18.479], [8.5, 2.232, 21.982], [0.764, 0.48, 23.745], [7.386, 7.481, 22.273], [4.117, 6.351, 14.73], [3.572, 7.478, 23.797], [9.971, 9.23, 23.382], [3.302, 3.728, 18.589], [8.499, 9.233, 21.995], [3.244, 5.729, 21.981], [1.942, 0.628, 17.76], [0.727, 2.229, 21.789], [5.102, 8.024, 19.226], [7.805, 7.651, 17.744], [0.718, 5.733, 21.793], [3.251, 2.228, 21.988], [6.013, 3.985, 23.745], [10.485, 2.509, 19.709], [3.573, 0.477, 23.801], [0.2, 9.042, 19.673], [2.847, 7.353, 16.535], [7.346, 4.271, 20.148], [5.363, 8.046, 12.88], [7.387, 0.482, 22.278], [4.846, 3.844, 19.819], [8.498, 5.732, 21.992], [6.012, 7.475, 23.741], [5.515, 5.797, 19.712], [7.384, 3.982, 22.273], [1.04, 5.696, 19.529], [4.719, 2.229, 23.377], [7.125, 1.357, 12.466], [5.973, 2.235, 21.794], [9.757, 0.428, 16.446], [0.763, 7.481, 23.754], [5.973, 9.225, 21.788], [2.135, 3.978, 22.272], [2.136, 0.478, 22.274], [0.692, 3.834, 13.664], [2.522, 5.354, 15.829], [0.707, 2.38, 17.874], [6.046, 2.571, 17.758], [8.925, 8.93, 13.643], [1.478, 9.134, 18.17], [3.829, 9.871, 17.608], [3.568, 8.551, 12.199], [3.096, 8.812, 14.181], [9.302, 2.673, 16.801], [9.915, 4.515, 19.517], [6.836, 5.394, 15.101], [2.798, 4.019, 14.09], [9.151, 2.203, 10.89], [1.862, 3.851, 20.134], [0.697, 5.43, 14.998], [9.402, 8.002, 15.544], [8.904, 4.832, 16.912], [8.959, 5.971, 15.033], [5.02, 4.852, 12.623], [6.627, 1.302, 14.438], [6.0, 6.343, 13.554]]}, "structure_after_r2SCAN": {"cell_angstrom": [10.5, 10.5, 29.0], "elements": "Si O O O O O O Si O Si O O Si O Si Si O O O O O O O Si O Si Si Si O Si O O Si O Si O O O Si Si O O O O O O Si Si O O O O O O Si Si O O O O O Si Si O O O O Si O Si O Si Hf O O Hf O O Hf Hf Hf O O Hf O O Hf O O O O O O Hf Hf O O Hf O O O O O O O O Hf O O Hf O O Hf Hf O O Hf O O O O O O Hf O Hf O O O Hf O O O Hf Hf Hf Hf O O O O O Hf Hf In Sn O O In O O Sn O In O O O O O O O O In O Sn Sn", "tags": "1110101010101110100110010101011000111110100101100001110011010011010000012111122211122211212122121112111211122212212212112221211112122121212122221111111111111111111111", "positions_angstrom": [[3.784, 7.944, 15.026], [3.449, 10.414, 11.464], [9.282, 4.848, 12.952], [4.388, 4.452, 6.079], [7.602, 10.152, 14.714], [7.135, 4.186, 6.011], [10.344, 6.233, 10.769], [8.097, 5.47, 6.387], [3.834, 2.46, 12.157], [2.338, 1.19, 5.823], [8.284, 4.592, 10.379], [5.652, 2.505, 7.456], [5.68, 7.658, 9.669], [6.637, 6.375, 10.062], [9.526, 4.971, 11.361], [0.326, 8.301, 8.448], [8.535, 10.436, 10.605], [5.387, 7.601, 8.056], [7.51, 8.94, 6.99], [1.369, 1.594, 11.531], [0.362, 3.909, 11.348], [2.685, 3.723, 7.791], [7.8, 0.941, 7.58], [0.25, 2.41, 10.675], [9.202, 10.196, 5.434], [0.265, 0.756, 14.89], [0.176, 9.542, 5.766], [0.513, 7.664, 11.104], [9.549, 5.746, 5.686], [3.005, 1.411, 11.258], [6.849, 8.762, 10.071], [5.148, 8.707, 5.794], [6.307, 1.23, 8.228], [0.181, 9.492, 7.38], [5.127, 9.995, 16.389], [5.299, 3.086, 14.287], [9.253, 8.269, 8.996], [1.694, 7.65, 12.146], [7.349, 5.233, 9.165], [5.132, 10.328, 6.051], [10.397, 10.377, 13.616], [1.743, 5.409, 5.851], [5.978, 4.854, 8.292], [9.569, 8.458, 11.471], [0.517, 6.892, 7.658], [3.266, 1.883, 9.701], [4.248, 3.658, 13.167], [0.481, 6.482, 6.084], [0.49, 7.967, 5.298], [2.345, 2.781, 5.365], [3.814, 0.568, 5.505], [4.255, 7.807, 10.358], [1.185, 8.398, 9.783], [7.884, 7.163, 13.162], [2.765, 4.144, 6.22], [6.256, 7.944, 6.726], [1.759, 0.73, 15.508], [5.141, 8.494, 15.726], [8.501, 5.274, 7.962], [6.626, 1.559, 9.787], [6.557, 0.323, 5.388], [7.849, 10.387, 6.319], [7.787, 1.314, 10.935], [8.636, 2.305, 18.611], [1.267, 0.123, 5.193], [0.765, 2.524, 9.166], [5.297, 0.058, 7.676], [2.272, 2.344, 8.536], [1.971, 1.234, 7.406], [5.749, 4.013, 6.902], [7.004, 6.656, 6.107], [8.455, 8.897, 10.231], [9.897, 2.321, 23.08], [6.918, 0.536, 19.889], [1.648, 5.074, 17.424], [6.866, 9.108, 19.107], [6.356, 5.473, 17.721], [3.499, 4.07, 23.507], [2.057, 7.569, 21.985], [4.648, 5.818, 23.073], [8.449, 9.352, 16.51], [4.014, 4.357, 16.444], [6.508, 10.05, 17.28], [9.895, 5.82, 23.089], [5.897, 5.819, 21.488], [5.939, 0.568, 23.454], [6.631, 2.506, 19.279], [3.276, 1.854, 18.243], [8.748, 7.572, 23.515], [0.894, 0.622, 19.518], [8.751, 0.577, 23.515], [8.925, 9.657, 18.612], [8.748, 4.069, 23.51], [4.646, 9.316, 23.079], [8.368, 5.908, 18.411], [0.647, 9.314, 21.503], [7.572, 2.726, 15.394], [6.056, 4.092, 16.127], [5.065, 0.64, 15.28], [0.69, 4.072, 23.453], [7.273, 7.237, 19.897], [1.871, 7.692, 19.844], [3.508, 6.061, 18.777], [3.175, 9.317, 21.691], [10.032, 7.136, 18.89], [10.396, 2.372, 14.643], [3.197, 8.055, 18.229], [8.426, 2.322, 21.691], [0.691, 0.57, 23.453], [7.312, 7.571, 21.982], [4.042, 6.432, 14.448], [3.499, 7.568, 23.506], [9.898, 9.32, 23.09], [3.277, 3.775, 18.309], [8.425, 9.323, 21.704], [3.171, 5.819, 21.69], [1.919, 0.691, 17.48], [0.654, 2.319, 21.498], [5.049, 8.105, 18.978], [7.757, 7.734, 17.495], [0.645, 5.823, 21.501], [3.178, 2.318, 21.696], [5.94, 4.075, 23.454], [10.458, 2.59, 19.434], [3.5, 0.567, 23.51], [0.164, 9.124, 19.394], [2.822, 7.41, 16.304], [7.301, 4.37, 19.853], [5.334, 8.145, 12.773], [7.313, 0.572, 21.987], [4.804, 3.94, 19.539], [8.424, 5.822, 21.7], [5.939, 7.565, 23.449], [5.445, 5.898, 19.434], [7.31, 4.072, 21.981], [1.02, 5.776, 19.228], [4.646, 2.319, 23.086], [7.1, 1.41, 12.377], [5.9, 2.325, 21.503], [9.804, 0.455, 16.236], [0.689, 7.571, 23.463], [5.9, 9.315, 21.496], [2.061, 4.068, 21.981], [2.062, 0.568, 21.982], [0.705, 3.87, 13.513], [2.513, 5.437, 15.583], [0.695, 2.449, 17.606], [5.993, 2.638, 17.496], [8.879, 9.001, 13.468], [1.427, 9.207, 17.882], [3.786, 9.928, 17.332], [3.514, 8.562, 12.091], [3.055, 8.932, 14.029], [9.312, 2.759, 16.554], [9.896, 4.591, 19.235], [6.801, 5.515, 14.875], [2.797, 4.064, 13.892], [9.168, 2.193, 10.846], [1.824, 3.926, 19.845], [0.695, 5.516, 14.763], [9.374, 8.05, 15.319], [8.842, 4.912, 16.664], [8.933, 6.037, 14.803], [5.015, 4.878, 12.412], [6.608, 1.381, 14.303], [5.99, 6.401, 13.299]]}, "run_times": ["melt and quench of 2 cells with the learned potential PET-MAD, 64 runs (166 atoms): 2,500 to 6,075 s each on 4 vCPUs (AMD EPYC, Intel Xeon).", "r²SCAN relaxation, 127 runs (166 atoms): 131 to 1,155 s each on 16 vCPUs (AMD EPYC, Intel Xeon).", "HSE06 single point, 4 runs (166 atoms): 437 to 1,219 s each on 16 vCPUs (AMD EPYC, Intel Xeon)."]}